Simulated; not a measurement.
{"formula": "AgScSnSe3", "space_group": "Pnma", "property": "spin–orbit splittings at the band edges", "method": {"name": "r²SCAN with spin–orbit coupling", "program": "dft", "known_error": "In our tests on 11 semiconductors with no atom heavier than tellurium, r²SCAN's split-off energies were typically 5% under the measured ones (in Carrier and Wei, arXiv:cond-mat/0403409), while its gaps are usually too narrow, and its spin splittings have had only one test against measurement (Sakano et al., arXiv:1205.3005)."}, "notes": ["The bands, and so the gap, were made self-consistent with spin–orbit coupling, with no atom moved.", "The crystal has an inversion, which with time reversal keeps every level twofold, so no band's spins are split.", "Coordinates of k are in the reciprocal axes of the conventional cell.", "The remaining notes are on the crystal's structure and ground state.", "r²SCAN+rVV10 puts Cu's and Ag's filled d levels too high, so such a compound's gap is typically 0.6 to 1.1 eV too narrow, and can close."], "values": {"r²SCAN_gap_without_the_coupling_eV": 1.01, "r²SCAN_gap_with_the_coupling_eV": 1.0, "valence_top_at": "near k = (0.33, 0, 0)", "conduction_bottom_at": "near k = (0, 0.42, 0)", "valence_spin_splitting_meV": 0, "valence_spin_splitting_coefficient_α_eV_Å": 0, "conduction_spin_splitting_meV": 0, "conduction_spin_splitting_coefficient_α_eV_Å": 0}, "structure": {"cell": {"a": 12.485, "b": 3.839, "c": 12.303}, "sites": [["Ag", "4c", 0.1932, 0.25, 0.0984], ["Sc", "4c", 0.4843, 0.25, 0.8537], ["Sn", "4c", 0.3236, 0.25, 0.4152], ["Se", "4c", 0.0101, 0.25, 0.1937], ["Se", "4c", 0.2679, 0.25, 0.7894], ["Se", "4c", 0.3953, 0.25, 0.0528]], "relaxed_in": "r²SCAN+rVV10", "starting_structure": "a calculated one from the Open Quantum Materials Database"}, "ground_state": {"method": "r²SCAN+rVV10", "program": "dft", "energy_above_hull_meV_per_atom": 87, "magnetic_order": "none"}, "notes_on_the_results": {"notes": ["Without the coupling, neither edge is a threefold level that lies clear of the other bands, so no split-off energy is given."]}, "run_times": {"this_property": ["r²SCAN single point (24 atoms, 20 k-points): 21 s on 4 vCPUs (Intel Xeon).", "r²SCAN single point (24 atoms, 90 k-points): 12 s on 16 vCPUs (Intel Xeon).", "r²SCAN single point with band energies, 2 runs (24 atoms, 20 k-points): 18 s (bands at 24 k-points) and 42 s (bands at 60 k-points) on 16 vCPUs (Intel Xeon).", "r²SCAN single point with band energies (24 atoms, 20 k-points, bands at 6 k-points): 27 s on 4 vCPUs (Intel Xeon).", "r²SCAN+SOC single point with band energies (24 atoms, 20 k-points, with a search for the band edges over many further k-points): 74 s on 16 vCPUs (Intel Xeon).", "Together these used 42 vCPU-minutes."]}}